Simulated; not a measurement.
{"material": "amorphous Mg₁O₀.₈₆N₀.₁ on monolayer WS₂", "family": "amorphous insulators on monolayer channels", "design": {"channel": "WS2", "host": "Mg", "guest": null, "share": 0.2, "nitrogen": 0.1}, "what": "one periodic stack of amorphous Mg₁O₀.₈₆N₀.₁ and monolayer WS₂, with two interfaces", "formula": "Mg76W12H8N8O68S24", "method": "A stack is periodic, with one perfect trigonal prismatic sheet of 12 formula units between the two faces of a film of the insulator. The film was melted and quenched alone by the learned potential PET-MAD, with every mass set to 25 u, and four hydrogens on each face, which extra anions balance (two H₂O in an oxide). Restraints kept it within 21 Å, the anions apart, and each hydrogen on an anion near its face. That potential, with D3's dispersion, laid the sheet on the film and set the stack's height. Then r²SCAN+rVV10 relaxed its atoms for up to about eight steps at Γ, and r²SCAN at one other k-point lined up the sheet and the film's middle by the potentials at their atoms. The insulator's edges are medians over 6 cells of the glass alone, which PET-MAD quenched and r²SCAN relaxed. They are from PBE0 with 1/ε∞ of exact exchange, in one snapshot of PET-MAD's zero-point and 300 K vibrations. The sheet is cut from the 2H crystal, as r²SCAN+rVV10 relaxes that. Its edges are the free sheet's in HSE06, each moved as spin–orbit coupling moves r²SCAN's. The code is our DFT code, but for the crystal, the spin–orbit shifts and the glass's ε∞, which are VASP's.", "check_against_measurements": {"summary": "This method failed its check, against 20 barriers for holes by photoemission on MoS₂ and WS₂ of one or more layers. A change of insulator was 1.31 eV off (root mean square), where 0.5 was allowed and predicting no change gives 1.28. The values were 1.0 eV off, and the worst, one each of TiO₂ and ZnO, 2.5 eV. Three changes of channel on silica were 0.95 eV off, against 0.57. Six conduction edges by internal photoemission were from 0.4 eV too low to 1.4 eV too high. These figures are from before hydrogen was tethered to the anions in the melt. The channel's gap, which the barrier for electrons subtracts, is unchecked, as are the density, the permittivity and the bonds.", "properties": {}}, "caveats": ["The barriers rest on the dipoles of the film's faces, which the potential and the assumed amount of hydrogen set, and the standard errors leave that out. The potential feels no long-range field, and nothing keeps a film unpolarised. So a stack's barriers are for the film's middle, between faces whose own can differ by 2 eV. An insulator that is grown on a sheet may meet it quite differently, and its screening of the sheet's gap isn't included.", "A stack has a gap if r²SCAN gives it over 0.3 eV at its one k-point. The others are averaged in, and the mean is unsound if they are the majority.", "By our own rule, a cell is partly crystallised if its cations' strongest Bragg peak is over half a perfect crystal's. Glassy ones have 0.15 to 0.4 of it, and some lie between.", "The hybrid's gaps of these glasses can miss those of real films by about 2 eV either way. Silica's is 9.9 eV against a measured 8.9 (Afanas'ev and Stesmans, 2000).", "The quick quench leaves defects in some films, such as molecules of water, or silicon with under four anions."], "this_stack": {"electron_barrier_ev": 2.366, "hole_barrier_ev": -0.272, "r2scan_gap_at_one_k_point_ev": 0.226}, "mean_of_all_stacks": {"electron_barrier_ev": 2.098, "hole_barrier_ev": -0.003, "percent_with_a_gap": 56.25}, "partly_crystallised": false, "strongest_bragg_peak_of_the_cations": 0.192, "closest_pair_across_without_hydrogen": {"atoms": "S–Mg", "angstrom": 2.66}, "hydrogens_on_no_anion": 0, "oxygens_with_two_or_more_hydrogens": 0, "quench_ps": 15.6, "structure_from_learned_potential": {"lattice_angstrom": [[10.97, 0.0, 0.0], [-5.485, 9.5, 0.0], [0.0, 0.0, 25.84]], "sites_fractional": [["W", 0.1724, 0.6642, 0.0463], ["S", 0.8387, 0.3318, 0.9844], ["S", 0.8379, 0.3308, 0.1061], ["W", 0.3392, 0.9985, 0.0464], ["S", 0.0028, 0.661, 0.9874], ["S", 0.0023, 0.6642, 0.1048], ["W", 0.1721, 0.1651, 0.0448], ["S", 0.8412, 0.8318, 0.9831], ["S", 0.8383, 0.8316, 0.1044], ["W", 0.3379, 0.498, 0.0445], ["S", 0.0063, 0.1663, 0.9842], ["S", 0.0049, 0.1643, 0.1052], ["W", 0.5043, 0.8306, 0.0455], ["S", 0.1708, 0.4993, 0.9848], ["S", 0.1721, 0.4974, 0.1061], ["W", 0.5044, 0.3317, 0.0446], ["S", 0.1746, 0.9993, 0.985], ["S", 0.1709, 0.998, 0.1059], ["W", 0.6716, 0.6661, 0.0436], ["S", 0.3383, 0.3319, 0.9837], ["S", 0.338, 0.3312, 0.1049], ["W", 0.8401, 0.9984, 0.0441], ["S", 0.5039, 0.6655, 0.9839], ["S", 0.5054, 0.6639, 0.105], ["W", 0.6731, 0.1662, 0.0448], ["S", 0.3377, 0.831, 0.9862], ["S", 0.3388, 0.8319, 0.1069], ["W", 0.8351, 0.4947, 0.0457], ["S", 0.5044, 0.1639, 0.9848], ["S", 0.5082, 0.1676, 0.1055], ["W", 0.0056, 0.8328, 0.0448], ["S", 0.6719, 0.498, 0.9844], ["S", 0.6694, 0.5005, 0.1046], ["W", 0.0047, 0.3316, 0.0453], ["S", 0.6713, 0.9975, 0.9852], ["S", 0.6731, 0.9983, 0.105], ["Mg", 0.2664, 0.0181, 0.335], ["Mg", 0.7797, 0.2666, 0.3115], ["Mg", 0.4378, 0.0041, 0.5216], ["Mg", 0.7855, 0.0037, 0.6275], ["Mg", 0.428, 0.7595, 0.4786], ["O", 0.1615, 0.1912, 0.5278], ["Mg", 0.5622, 0.2517, 0.2125], ["O", 0.5461, 0.2862, 0.6743], ["Mg", 0.4405, 0.505, 0.7548], ["O", 0.0384, 0.6887, 0.469], ["Mg", 0.6573, 0.9837, 0.8845], ["Mg", 0.7456, 0.2958, 0.4205], ["Mg", 0.1896, 0.5317, 0.6788], ["Mg", 0.5167, 0.6829, 0.6515], ["Mg", 0.5294, 0.6237, 0.4283], ["Mg", 0.9389, 0.5286, 0.3462], ["Mg", 0.1702, 0.678, 0.282], ["O", 0.6948, 0.4551, 0.2171], ["N", 0.8544, 0.0826, 0.5513], ["Mg", 0.7774, 0.9027, 0.5031], ["O", 0.4056, 0.446, 0.2229], ["Mg", 0.1291, 0.0339, 0.4489], ["O", 0.2486, 0.8867, 0.7973], ["Mg", 0.817, 0.7143, 0.591], ["O", 0.6652, 0.3842, 0.8661], ["O", 0.8575, 0.9338, 0.3286], ["Mg", 0.7522, 0.5337, 0.8109], ["Mg", 0.1701, 0.775, 0.412], ["O", 0.0312, 0.7545, 0.5854], ["Mg", 0.883, 0.5539, 0.244], ["O", 0.8433, 0.8974, 0.7541], ["Mg", 0.3137, 0.1537, 0.5563], ["O", 0.5438, 0.8591, 0.3333], ["O", 0.919, 0.7159, 0.8184], ["O", 0.6071, 0.6299, 0.7095], ["O", 0.4786, 0.9773, 0.874], ["Mg", 0.1717, 0.2264, 0.6861], ["O", 0.0039, 0.1994, 0.6446], ["O", 0.6109, 0.6208, 0.2991], ["Mg", 0.7779, 0.8734, 0.3986], ["Mg", 0.6333, 0.322, 0.5195], ["Mg", 0.0702, 0.8863, 0.6427], ["O", 0.3428, 0.8033, 0.5395], ["O", 0.3859, 0.3046, 0.3125], ["O", 0.2633, 0.0027, 0.4975], ["Mg", 0.6569, 0.2603, 0.729], ["Mg", 0.6527, 0.7635, 0.7852], ["O", 0.4534, 0.0867, 0.5899], ["N", 0.0414, 0.0311, 0.8388], ["O", 0.291, 0.8813, 0.2906], ["O", 0.3592, 0.1317, 0.2092], ["O", 0.6048, 0.6036, 0.6076], ["O", 0.1219, 0.9172, 0.3874], ["Mg", 0.9522, 0.3124, 0.5958], ["Mg", 0.0165, 0.1065, 0.2976], ["O", 0.9558, 0.44, 0.2787], ["O", 0.9172, 0.6702, 0.3081], ["Mg", 0.9238, 0.17, 0.3944], ["Mg", 0.0351, 0.0916, 0.5895], ["N", 0.7335, 0.3987, 0.3569], ["O", 0.4501, 0.0904, 0.3659], ["O", 0.1346, 0.6142, 0.3658], ["O", 0.5278, 0.1022, 0.7704], ["O", 0.2113, 0.1178, 0.7381], ["O", 0.1326, 0.0203, 0.2825], ["O", 0.0636, 0.5079, 0.8432], ["O", 0.3584, 0.9283, 0.6804], ["O", 0.8069, 0.4222, 0.7649], ["O", 0.4724, 0.3446, 0.5315], ["Mg", 0.1537, 0.8017, 0.5262], ["O", 0.3899, 0.1789, 0.8466], ["Mg", 0.3696, 0.1058, 0.6591], ["Mg", 0.5574, 0.9629, 0.7071], ["O", 0.5124, 0.8162, 0.7609], ["O", 0.6243, 0.8485, 0.4483], ["Mg", 0.1685, 0.4579, 0.7824], ["Mg", 0.5433, 0.2702, 0.3271], ["Mg", 0.7236, 0.5767, 0.3435], ["O", 0.9337, 0.0181, 0.445], ["O", 0.0308, 0.7924, 0.7109], ["O", 0.0835, 0.7202, 0.2188], ["Mg", 0.5853, 0.178, 0.8462], ["O", 0.7252, 0.6745, 0.4073], ["Mg", 0.1359, 0.4448, 0.397], ["O", 0.5872, 0.8855, 0.641], ["Mg", 0.2139, 0.8041, 0.7271], ["O", 0.3026, 0.4012, 0.8143], ["Mg", 0.3023, 0.9849, 0.8754], ["Mg", 0.8326, 0.6431, 0.4637], ["Mg", 0.2764, 0.3089, 0.3701], ["Mg", 0.3563, 0.7019, 0.3553], ["O", 0.7203, 0.1547, 0.6824], ["O", 0.2026, 0.0936, 0.6254], ["O", 0.8907, 0.8929, 0.6317], ["Mg", 0.8854, 0.8418, 0.8634], ["Mg", 0.3225, 0.3502, 0.4902], ["O", 0.7713, 0.3111, 0.571], ["Mg", 0.8921, 0.3311, 0.813], ["O", 0.1433, 0.8069, 0.8919], ["Mg", 0.401, 0.8519, 0.6162], ["Mg", 0.6192, 0.4888, 0.6613], ["O", 0.7613, 0.1596, 0.8475], ["N", 0.9651, 0.3214, 0.4507], ["Mg", 0.4937, 0.9912, 0.3037], ["Mg", 0.0039, 0.1882, 0.4938], ["Mg", 0.9416, 0.5616, 0.7123], ["Mg", 0.8183, 0.7675, 0.6973], ["Mg", 0.8683, 0.0555, 0.8069], ["Mg", 0.6717, 0.8208, 0.2921], ["O", 0.6072, 0.1737, 0.2714], ["Mg", 0.029, 0.9098, 0.7719], ["Mg", 0.5555, 0.559, 0.5383], ["Mg", 0.5663, 0.9825, 0.4045], ["Mg", 0.637, 0.2106, 0.6248], ["O", 0.2744, 0.4285, 0.7086], ["Mg", 0.7591, 0.1734, 0.5146], ["N", 0.3991, 0.5649, 0.4973], ["Mg", 0.923, 0.2586, 0.7018], ["O", 0.3651, 0.8199, 0.4196], ["Mg", 0.4153, 0.1322, 0.4368], ["N", 0.9997, 0.2551, 0.7713], ["O", 0.9844, 0.4419, 0.6607], ["Mg", 0.2193, 0.944, 0.2319], ["O", 0.0966, 0.2399, 0.2355], ["Mg", 0.272, 0.5878, 0.5562], ["Mg", 0.1072, 0.3964, 0.2821], ["O", 0.2793, 0.5821, 0.2847], ["O", 0.7279, 0.8743, 0.8526], ["O", 0.0649, 0.4952, 0.5568], ["O", 0.14, 0.6071, 0.7431], ["Mg", 0.4555, 0.3841, 0.8489], ["O", 0.7438, 0.1374, 0.3719], ["Mg", 0.1554, 0.2105, 0.7959], ["Mg", 0.2861, 0.2344, 0.2451], ["O", 0.3627, 0.5242, 0.3804], ["Mg", 0.41, 0.5104, 0.3002], ["O", 0.7604, 0.7171, 0.5186], ["Mg", 0.3449, 0.0927, 0.7776], ["Mg", 0.9729, 0.4871, 0.4897], ["Mg", 0.9897, 0.8602, 0.3271], ["O", 0.2982, 0.2226, 0.4306], ["Mg", 0.4418, 0.9055, 0.804], ["O", 0.6833, 0.7837, 0.2175], ["N", 0.0862, 0.276, 0.3455], ["Mg", 0.6174, 0.5781, 0.2251], ["O", 0.3264, 0.6453, 0.6282], ["O", 0.8233, 0.5843, 0.6536], ["N", 0.5877, 0.1395, 0.4733], ["O", 0.7799, 0.4493, 0.4752], ["Mg", 0.9542, 0.5528, 0.6052], ["Mg", 0.0887, 0.7005, 0.8273], ["O", 0.5874, 0.5538, 0.8091], ["H", 0.7034, 0.8403, 0.1872], ["H", 0.102, 0.695, 0.1852], ["H", 0.3568, 0.4779, 0.2008], ["H", 0.0641, 0.223, 0.2002], ["H", 0.1235, 0.7604, 0.9245], ["H", 0.7008, 0.408, 0.9009], ["H", 0.103, 0.0743, 0.8706], ["H", 0.0862, 0.4952, 0.878]]}, "structure_after_r2scan": {"lattice_angstrom": [[10.97, 0.0, 0.0], [-5.485, 9.5, 0.0], [0.0, 0.0, 25.84]], "sites_fractional": [["W", 0.1991, 0.6415, 0.0421], ["S", 0.8658, 0.3086, 0.9812], ["S", 0.8661, 0.3083, 0.1034], ["W", 0.3665, 0.9754, 0.0425], ["S", 0.0312, 0.639, 0.9812], ["S", 0.032, 0.6413, 0.1019], ["W", 0.2004, 0.1426, 0.0419], ["S", 0.8665, 0.8084, 0.9802], ["S", 0.8673, 0.8087, 0.1024], ["W", 0.3663, 0.4749, 0.0417], ["S", 0.0335, 0.1429, 0.9811], ["S", 0.033, 0.1414, 0.1025], ["W", 0.5317, 0.8075, 0.0425], ["S", 0.199, 0.4752, 0.9811], ["S", 0.1997, 0.4748, 0.1028], ["W", 0.5322, 0.3088, 0.0422], ["S", 0.2011, 0.9763, 0.9812], ["S", 0.1983, 0.9745, 0.1026], ["W", 0.6998, 0.643, 0.0416], ["S", 0.3671, 0.3092, 0.9806], ["S", 0.3656, 0.3087, 0.1029], ["W", 0.8674, 0.9751, 0.0415], ["S", 0.5326, 0.6422, 0.9809], ["S", 0.5326, 0.6407, 0.1027], ["W", 0.6995, 0.1434, 0.0423], ["S", 0.366, 0.8082, 0.9822], ["S", 0.3655, 0.808, 0.1035], ["W", 0.8656, 0.474, 0.0424], ["S", 0.5326, 0.1425, 0.9816], ["S", 0.5332, 0.1431, 0.1034], ["W", 0.0327, 0.8078, 0.041], ["S", 0.7001, 0.4759, 0.982], ["S", 0.6995, 0.4764, 0.1021], ["W", 0.0324, 0.3084, 0.042], ["S", 0.6986, 0.9757, 0.9822], ["S", 0.7004, 0.9755, 0.1023], ["Mg", 0.2621, 0.033, 0.3342], ["Mg", 0.7742, 0.2805, 0.3125], ["Mg", 0.4283, 0.0116, 0.5219], ["Mg", 0.7804, 0.0052, 0.6281], ["Mg", 0.4215, 0.7698, 0.4802], ["O", 0.1562, 0.2084, 0.53], ["Mg", 0.5546, 0.2709, 0.2149], ["O", 0.5264, 0.2844, 0.6791], ["Mg", 0.4337, 0.5008, 0.7572], ["O", 0.0325, 0.6985, 0.4684], ["Mg", 0.6517, 0.9835, 0.8816], ["Mg", 0.7433, 0.3095, 0.4223], ["Mg", 0.184, 0.533, 0.6814], ["Mg", 0.5106, 0.6892, 0.6531], ["Mg", 0.5249, 0.6365, 0.4295], ["Mg", 0.9358, 0.5457, 0.3458], ["Mg", 0.1725, 0.6977, 0.2811], ["O", 0.6905, 0.4744, 0.2135], ["N", 0.8496, 0.0932, 0.5533], ["Mg", 0.7727, 0.9142, 0.5034], ["O", 0.3995, 0.4597, 0.2209], ["Mg", 0.1209, 0.0431, 0.4472], ["O", 0.235, 0.89, 0.7931], ["Mg", 0.8024, 0.7166, 0.591], ["O", 0.6402, 0.3755, 0.8674], ["O", 0.8525, 0.9466, 0.3278], ["Mg", 0.7498, 0.5226, 0.8115], ["Mg", 0.1661, 0.7878, 0.4124], ["O", 0.0053, 0.7428, 0.5839], ["Mg", 0.8778, 0.5694, 0.2437], ["O", 0.8476, 0.8723, 0.7625], ["Mg", 0.3017, 0.1595, 0.5544], ["O", 0.5385, 0.8709, 0.3328], ["O", 0.9246, 0.6952, 0.8204], ["O", 0.594, 0.6318, 0.7118], ["O", 0.4682, 0.9714, 0.8766], ["Mg", 0.1251, 0.2222, 0.7079], ["O", 0.9898, 0.1969, 0.6496], ["O", 0.6058, 0.6335, 0.2979], ["Mg", 0.7723, 0.888, 0.3985], ["Mg", 0.625, 0.3312, 0.5209], ["Mg", 0.055, 0.8794, 0.6401], ["O", 0.3326, 0.8109, 0.5415], ["O", 0.3796, 0.315, 0.3114], ["O", 0.2537, 0.0099, 0.497], ["Mg", 0.6463, 0.2613, 0.731], ["Mg", 0.6411, 0.7601, 0.7831], ["O", 0.4504, 0.0936, 0.5902], ["N", 0.0539, 0.0077, 0.85], ["O", 0.2914, 0.9015, 0.288], ["O", 0.3525, 0.1487, 0.2037], ["O", 0.5929, 0.6038, 0.609], ["O", 0.1171, 0.9287, 0.3859], ["Mg", 0.9469, 0.3139, 0.5978], ["Mg", 0.0108, 0.1213, 0.2979], ["O", 0.9466, 0.4523, 0.2781], ["O", 0.9106, 0.6841, 0.3068], ["Mg", 0.9188, 0.1846, 0.395], ["Mg", 0.0364, 0.1058, 0.5922], ["N", 0.7296, 0.4148, 0.3579], ["O", 0.4436, 0.1024, 0.3669], ["O", 0.1331, 0.6303, 0.3636], ["O", 0.5285, 0.101, 0.7738], ["O", 0.1916, 0.1072, 0.7437], ["O", 0.1285, 0.0359, 0.2808], ["O", 0.0602, 0.4859, 0.8446], ["O", 0.3586, 0.9412, 0.6833], ["O", 0.8055, 0.4121, 0.7666], ["O", 0.4628, 0.3513, 0.5318], ["Mg", 0.1414, 0.8075, 0.5274], ["O", 0.3682, 0.1789, 0.8393], ["Mg", 0.3558, 0.1068, 0.655], ["Mg", 0.5525, 0.9703, 0.71], ["O", 0.5072, 0.8223, 0.7635], ["O", 0.6189, 0.8612, 0.449], ["Mg", 0.1632, 0.4418, 0.7844], ["Mg", 0.5372, 0.2844, 0.3302], ["Mg", 0.7193, 0.5931, 0.3437], ["O", 0.9287, 0.0313, 0.4451], ["O", 0.0303, 0.7862, 0.7079], ["O", 0.0788, 0.7369, 0.2175], ["Mg", 0.5686, 0.1695, 0.8494], ["O", 0.7221, 0.6896, 0.4075], ["Mg", 0.1302, 0.4593, 0.398], ["O", 0.583, 0.8915, 0.6441], ["Mg", 0.2113, 0.7994, 0.7245], ["O", 0.3036, 0.4012, 0.8194], ["Mg", 0.2339, 0.9776, 0.8651], ["Mg", 0.8256, 0.6532, 0.4646], ["Mg", 0.2714, 0.3224, 0.3701], ["Mg", 0.3539, 0.7148, 0.3562], ["O", 0.7086, 0.1615, 0.6841], ["O", 0.188, 0.0744, 0.6193], ["O", 0.876, 0.8875, 0.6356], ["Mg", 0.8664, 0.8189, 0.8502], ["Mg", 0.3141, 0.3613, 0.4907], ["O", 0.7656, 0.3246, 0.5745], ["Mg", 0.8866, 0.3175, 0.8146], ["O", 0.172, 0.7829, 0.8904], ["Mg", 0.3999, 0.8626, 0.6176], ["Mg", 0.6031, 0.4876, 0.6629], ["O", 0.7529, 0.171, 0.8568], ["N", 0.9595, 0.335, 0.4507], ["Mg", 0.4921, 0.0077, 0.3056], ["Mg", 0.9978, 0.2013, 0.495], ["Mg", 0.936, 0.5614, 0.7142], ["Mg", 0.8125, 0.7562, 0.699], ["Mg", 0.875, 0.0423, 0.8033], ["Mg", 0.6667, 0.8338, 0.292], ["O", 0.6004, 0.1912, 0.2723], ["Mg", 0.0442, 0.9026, 0.7695], ["Mg", 0.5449, 0.5662, 0.5388], ["Mg", 0.5616, 0.9965, 0.4073], ["Mg", 0.6279, 0.2167, 0.6266], ["O", 0.2618, 0.4296, 0.7156], ["Mg", 0.751, 0.1833, 0.5173], ["N", 0.39, 0.5751, 0.498], ["Mg", 0.9055, 0.2639, 0.7036], ["O", 0.3602, 0.8308, 0.4206], ["Mg", 0.4084, 0.1433, 0.4377], ["N", 0.9931, 0.2377, 0.7704], ["O", 0.9797, 0.4461, 0.6633], ["Mg", 0.2156, 0.9604, 0.2306], ["O", 0.09, 0.2552, 0.2354], ["Mg", 0.2627, 0.5957, 0.5583], ["Mg", 0.0999, 0.4116, 0.2824], ["O", 0.2752, 0.5949, 0.2819], ["O", 0.7289, 0.8801, 0.8508], ["O", 0.056, 0.4965, 0.5586], ["O", 0.1353, 0.6066, 0.7491], ["Mg", 0.4615, 0.3891, 0.8503], ["O", 0.7372, 0.149, 0.3719], ["Mg", 0.1853, 0.197, 0.8129], ["Mg", 0.2777, 0.2476, 0.2439], ["O", 0.3608, 0.5382, 0.3795], ["Mg", 0.4049, 0.5228, 0.3003], ["O", 0.7486, 0.7258, 0.5191], ["Mg", 0.3495, 0.0932, 0.7688], ["Mg", 0.9677, 0.498, 0.4914], ["Mg", 0.9847, 0.874, 0.3262], ["O", 0.29, 0.2333, 0.4306], ["Mg", 0.4257, 0.9022, 0.8068], ["O", 0.6788, 0.8001, 0.2162], ["N", 0.0813, 0.2911, 0.3455], ["Mg", 0.6101, 0.5948, 0.2243], ["O", 0.3194, 0.6537, 0.6314], ["O", 0.8068, 0.578, 0.6593], ["N", 0.5812, 0.1493, 0.4743], ["O", 0.7734, 0.4601, 0.4778], ["Mg", 0.93, 0.542, 0.6058], ["Mg", 0.0918, 0.6773, 0.8241], ["O", 0.5924, 0.5586, 0.8101], ["H", 0.6939, 0.8595, 0.1869], ["H", 0.0975, 0.7086, 0.1845], ["H", 0.3462, 0.4984, 0.2054], ["H", 0.0543, 0.2377, 0.2006], ["H", 0.2587, 0.79, 0.9021], ["H", 0.6893, 0.4006, 0.8999], ["H", 0.0406, 0.0463, 0.8845], ["H", 0.0818, 0.4758, 0.8799]]}, "definitions": "The barrier for holes is the channel's valence edge less the insulator's, and that for electrons is the insulator's conduction edge less the channel's. By our own rule, the glass's valence edge passes over one filled level for every 20 anions, which in oxides usually puts it 0.2 to 0.7 eV under the highest, and with nitrogen can put it further. Its conduction edge passes over up to as many empty levels that are spread over fewer than ten atoms.", "run_times": ["r²SCAN and HSE06 on the channel in our DFT code, 2 runs (3 to 12 atoms): 22 to 28 s each on 16 vCPUs (AMD EPYC, Intel Xeon).", "melt, quench and vibrations of the glass with PET-MAD, 6 runs (133 atoms): 2,557 to 3,021 s each on 4 vCPUs (AMD EPYC).", "r²SCAN relaxation of the glass in our DFT code, 6 runs (133 atoms): 213 to 528 s each on 16 vCPUs (AMD EPYC).", "levels of the glass in our DFT code, once with HSE06 and twice with dielectric-dependent PBE0, 6 runs (133 atoms): 305 to 602 s each on 16 vCPUs (AMD EPYC).", "melt and quench of the film with PET-MAD, 16 runs (160 atoms): 2,472 to 3,070 s each on 4 vCPUs (AMD EPYC).", "relaxation of the sheet on the film with PET-MAD and D3, 16 runs (196 atoms): 416 to 879 s each on 4 vCPUs (AMD EPYC).", "r²SCAN+rVV10 relaxation of the stack in our DFT code, 16 runs (196 atoms): 78 to 167 s each on 16 vCPUs (AMD EPYC, Intel Xeon)."]}